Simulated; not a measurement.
{"formula": "CsMn2Br6", "space_group": "C2/m", "property": "magnetic ground state among collinear orders", "method": {"name": "r²SCAN+U+rVV10 (U = 1.7 eV on Mn)", "program": "dft", "known_error": "On oxides and halides with a U in our tests, it told rightly whether a magnet has a net moment or is an antiferromagnet in 158 of 184, missed measured ordered moments by 0.3 μB on average, and gave an order to 10 of 11 that really have none. Its competing phases and elements may have used any of our builds. Put on one zero, their energies agreed within 0.13 meV per atom in nine of ten, but about one magnetic run in fifty ended in another state."}, "notes": ["The moments are spins alone, and a site's is that within a sphere whose radius is about 0.4 of its atom's shortest bond.", "A label such as Br1 counts that element's sites, in the structure's order.", "In our tests on five chlorides and bromides, the gap in r²SCAN with a U was up to 1.5 eV too narrow."], "caution": "Some of these results are doubtful; see the notes after them.", "values": {"magnetic_order": "ferromagnetic", "kind_of_order_is_decided_in_this_method": false, "net_moment_μB_per_formula_unit": 9.0, "magnetisation_T": 0.33, "site_moments_μB": {"Mn": 4.32, "Br1": -0.07}, "list_of_orders": [{"order": "parallel spins", "energy_meV_per_magnetic_atom": 0}, {"order": "spins opposed in none of the Mn–Mn pairs at 3.90 Å and all at 8.14 Å", "energy_meV_per_magnetic_atom": 0.4}, {"order": "spins opposed in 1/3 of the Mn–Mn pairs at 3.90 Å and all at 8.14 Å", "energy_meV_per_magnetic_atom": 33}, {"order": "spins opposed in 1/3 of the Mn–Mn pairs at 3.90 Å and none at 8.14 Å", "energy_meV_per_magnetic_atom": 34}, {"order": "spins opposed in all of the Mn–Mn pairs at 3.90 Å and none at 8.14 Å", "energy_meV_per_magnetic_atom": 82}]}, "structure": {"cell": {"a": 6.977, "b": 11.296, "c": 8.163, "beta": 92.8}, "sites": [["Cs", "2a", 0, 0, 0], ["Mn", "4h", 0, 0.3273, 0.5], ["Br", "4i", 0.3668, 0, 0.3178], ["Br", "8j", 0.1875, 0.1834, 0.689]], "relaxed_in": "r²SCAN+U+rVV10 (U = 1.7 eV on Mn)", "starting_structure": "a calculated one from the Alexandria database"}, "ground_state": {"method": "r²SCAN+U+rVV10", "program": "dft", "energy_above_hull_meV_per_atom": 81}, "notes_on_the_results": {"notes": ["By their coarse meshes of k-points, the list's energies can be several meV off.", "The crystal's relaxation began in space group P-31m with 9 atoms in the primitive cell, and didn't keep that symmetry.", "The magnetic order is undecided, since an order that lay near or below parallel spins in rougher runs has no final run on this structure. The values are for the lowest that has one.", "This is the lowest state found from 12 collinear starts. The list's distances and energies, per Mn, are from rougher runs with fewer k-points, on the structure to which parallel spins first relaxed. With the two compared states relaxed and with the full k-points, the best other state (spins opposed in 2/3 of the pairs at 3.90 Å and all at 8.14 Å) lies 6.8 meV per Mn higher. The list leaves out further states, from +56 up.", "Parallel spins gain 11.7 meV per Mn on leaving the crystal's symmetry, under which the electrons share a degenerate level's orbitals equally. That comes from filling some of those orbitals rather than others, together with the distortion, and mostly from the filling if the atoms hardly move.", "Another order, which lay 0.4 meV per Mn above parallel spins in the rougher runs, has no final run on this state's structure. So their lead may be smaller.", "The electrons with a U may settle in several states, and this is the lowest that a search found in this cell."]}}